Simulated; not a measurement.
{"formula": "ScNi2Zn3", "space_group": "P6/mmm", "property": "orbital make-up of the electronic states", "method": {"name": "r²SCAN, with Löwdin's projections of the states", "program": "our DFT code", "known_error": "In our tests on 61 crystals, our DFT code and VASP agreed within 0.05 eV on a centre and 1 point on a share nine times in ten, but another choice of orbitals often changes a share by 10 to 60% of itself, and typically moves a centre by 0.1 eV, or by 0.3 for an early metal's d and 0.7 for a metal's p."}, "notes": ["Our DFT code projects the states on free atoms' orbitals, made orthogonal by Löwdin's method, and our own script averages over energy, so counts and shares are approximate.", "A shell's centre is the mean energy of the middle 80% of its filled states, over all its element's atoms, and its marks are the means around their 10% and 90% points. Its count includes its share of the bonds, so a formally empty shell has one too.", "In our tests against measurement (in arXiv:1505.05245 and arXiv:2007.11150), r²SCAN put the d states of Zn and Cd 1.6 to 3.2 eV too high.", "Energies are from the Fermi level, and states are counted down to −12 eV, or −17 for Sc 3d and Zn 3d. A shell may have gaps between its marks, so its centre is a mean and needn't be a level. Weight in a distant band can pull a mark far out, and the centre too.", "Densities of states are of both spins, and are converged to about 5%, except beside narrow peaks and in dips. Those at the Fermi level are averaged over about 0.1 eV, so beside a steep edge they take in its tail.", "The d shell of Sc is wide enough to take in part of the neighbours' states, so its weight in the filled states and at the Fermi level can be too high."], "caution": "Some of these results are doubtful; see the notes after them.", "structure": {"cell": {"a": 4.925, "c": 4.034}, "sites": [["Sc", "1a", 0, 0, 0], ["Ni", "2c", "1/3", "2/3", 0], ["Zn", "3g", 0.5, 0, 0.5]], "relaxed_in": "r²SCAN", "starting_structure": "a calculated one from the Alexandria database"}, "values": {"filled_shells": {"Sc 3d": {"electrons_per_atom": 2.0, "centre_eV": -1.87, "lower_mark_eV": -5.4, "upper_mark_eV": -0.2}, "Ni 3d": {"electrons_per_atom": 9.0, "centre_eV": -1.77, "lower_mark_eV": -2.9, "upper_mark_eV": -0.8}, "Zn 3d": {"electrons_per_atom": 10.0, "centre_eV": -7.56, "lower_mark_eV": -8.2, "upper_mark_eV": -7.0}}, "states_at_the_fermi_level_per_eV_per_atom": 0.59, "mean_states_per_eV_per_atom_in_ranges_from_the_fermi_level": {"−1.5 to 0 eV": 1.04, "−0.3 to 0 eV": 0.59, "0 to 0.3 eV": 0.69, "0 to 1.5 eV": 0.47}, "shares_at_the_fermi_level_percent": {"Sc 3d": 31, "Ni 3d": 27, "Zn 3d": 1, "the rest": 40}, "states_at_the_fermi_level_per_eV_per_atom_of_its_element": {"Sc 3d": 1.08, "Ni 3d": 0.48, "Zn 3d": 0.016}}, "ground_state": {"method": "r²SCAN", "program": "our DFT code", "energy_above_hull_meV_per_atom": 18, "magnetic_order": "none"}, "notes_on_the_results": {"notes": ["Within 1.5 eV of the Fermi level the density of states, per eV and atom and averaged over about 0.1 eV, is highest (2.20) at −1.35 eV. It stays above half of that from −1.58 to −1.12 eV, which reaches beyond those 1.5 eV. Within 1.5 eV of the Fermi level it is lowest (0.34) at +0.75 eV.", "The rest of the states lies in shells that aren't named, such as most elements' outer s, or in no orbital, as between the atoms. At the Fermi level it is so large that the named shells are a poor description. Most metals' empty p shells aren't projected on, so their neighbours' counts and shares take in part of that weight.", "The remaining notes are on the crystal's structure and ground state.", "The crystal lies 18 meV per atom above another structure of this formula, one from our own calculations in space group Imm2."]}, "run_times": {"this_property": ["Our DFT code, r²SCAN single point with density of states (6 atoms, 576 k-points, 16×16×16 k-mesh for the density of states): 26 s on 4 vCPUs (AMD EPYC)."]}}